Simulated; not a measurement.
{"material": "amorphous Ge₀.₆B₀.₄O₁.₈ on GaN", "family": "amorphous insulators on GaN and silicon carbide", "design": {"channel": "GaN", "host": "Ge", "guest": "B", "share": 0.4, "nitrogen": 0}, "what": "one cell of amorphous Ge₀.₆B₀.₄O₁.₈", "formula": "B18Ge27O81", "method": "Quenched from the melt with the learned potential PET-MAD, which also gave the vibrations, and relaxed with its cell in r²SCAN (our DFT code). The gap with vibrations is from one snapshot, so its difference from the gap at rest is noisy. A gap is at Γ. It passes over one filled level for every 20 anions, and up to as many empty ones that are spread over fewer than ten atoms. The optical permittivity is from r²SCAN in VASP.", "check_against_measurements": {"summary": "Barriers for holes were compared with 18 photoemission values from three groups, mostly of simple oxides on GaN. A change of insulator within one group's values was 0.63 eV off, against 1.03 eV for predicting no change, but among the metal oxides alone it was hardly better than predicting no change. Barriers for electrons failed the same check (1.6 eV off, no better than no change), and oxynitrides, the interface's own dipole and the other properties are unchecked.", "properties": {"barrier for holes": {"bar": "missed, with an error in a change of 0.63 eV, where 0.5 was allowed and predicting no change gives 1.03", "least_change_taken_as_resolved": "0.65 eV"}}, "failed": {"barrier for electrons": "an error in a change of 1.63 eV, against a bar of 0.50 and 1.60 for predicting no change"}}, "known_limit": "Against 12 measured cases on GaN and SiC, ten of this method's conduction edges were within about 0.8 eV, as often high as low. MgO's was about 3 eV too low, and that of an oxide of Al and Ti 1.5 eV too high. So a change in the barrier for electrons between insulators was no better than predicting none.", "caveats": ["By our own rule, a cell is partly crystallised if its cations' strongest Bragg peak is over half a perfect crystal's. Glassy ones have 0.15 to 0.4 of it, and some lie between.", "The hybrid's gaps of these glasses can miss those of real films by about 2 eV either way. Silica's is 9.9 eV against a measured 8.9 (Afanas'ev and Stesmans, 2000), and MgO's barriers on GaN are 2.3 eV for holes and 0.1 for electrons, against a measured 1.2 and 2.8 (Supardan and colleagues, 2019)."], "quench_ps": 14.1, "partly_crystallised": false, "density_g_cm3": 2.824, "optical_permittivity_zz": 2.309, "gap_ev": {"r2scan": 4.113, "hse06": 5.334, "dielectric_dependent_pbe0": 8.081, "dielectric_dependent_pbe0_with_vibrations": 7.784}, "cations": {"B": {"anions_around": 3.111, "median_bond_angstrom": 1.371}, "Ge": {"anions_around": 4.037, "median_bond_angstrom": 1.75}}, "largest_force_left_ev_angstrom": 0.036, "structure_from_learned_potential": {"lattice_angstrom": [[12.589, 0.0, 0.0], [0.0, 12.589, 0.0], [0.0, 0.0, 12.589]], "sites_fractional": [["Ge", 0.6138, 0.4912, 0.96], ["O", 0.5529, 0.4546, 0.5891], ["Ge", 0.6466, 0.8479, 0.8458], ["O", 0.1843, 0.0552, 0.7177], ["O", 0.0932, 0.615, 0.4163], ["O", 0.5207, 0.87, 0.3591], ["B", 0.0225, 0.3516, 0.0221], ["O", 0.1013, 0.8648, 0.8214], ["O", 0.7097, 0.3871, 0.439], ["O", 0.9637, 0.0002, 0.0302], ["Ge", 0.895, 0.1033, 0.4659], ["Ge", 0.5212, 0.1196, 0.5105], ["O", 0.6272, 0.0344, 0.4887], ["O", 0.4925, 0.6357, 0.4638], ["Ge", 0.145, 0.7464, 0.7621], ["Ge", 0.4157, 0.5783, 0.1055], ["B", 0.9165, 0.7988, 0.1073], ["O", 0.5915, 0.5469, 0.8336], ["O", 0.88, 0.981, 0.3963], ["O", 0.7122, 0.8302, 0.4702], ["Ge", 0.5603, 0.5929, 0.5781], ["Ge", 0.3702, 0.9918, 0.1173], ["O", 0.1296, 0.276, 0.7473], ["B", 0.8196, 0.6488, 0.9786], ["O", 0.1354, 0.4854, 0.2372], ["O", 0.4807, 0.0864, 0.647], ["O", 0.2326, 0.0869, 0.4308], ["O", 0.2723, 0.1705, 0.8978], ["O", 0.8815, 0.7177, 0.6968], ["O", 0.0706, 0.0736, 0.8978], ["O", 0.77, 0.4722, 0.1971], ["Ge", 0.4363, 0.5553, 0.3626], ["O", 0.3894, 0.0582, 0.998], ["O", 0.3815, 0.8413, 0.9155], ["O", 0.8865, 0.8898, 0.1597], ["Ge", 0.577, 0.3799, 0.4743], ["O", 0.3672, 0.8899, 0.735], ["O", 0.5264, 0.5053, 0.0642], ["O", 0.9447, 0.3987, 0.7364], ["O", 0.2996, 0.5452, 0.3847], ["O", 0.298, 0.5107, 0.0802], ["B", 0.1607, 0.0173, 0.1703], ["Ge", 0.8051, 0.0477, 0.2959], ["O", 0.8317, 0.7557, 0.0476], ["O", 0.8561, 0.1178, 0.597], ["Ge", 0.1063, 0.7965, 0.2053], ["Ge", 0.9961, 0.6412, 0.6784], ["Ge", 0.1203, 0.1272, 0.358], ["O", 0.9678, 0.0054, 0.6986], ["B", 0.4334, 0.165, 0.7307], ["B", 0.9181, 0.4356, 0.6385], ["Ge", 0.0774, 0.9953, 0.7843], ["O", 0.8676, 0.0752, 0.1747], ["O", 0.3433, 0.215, 0.3398], ["O", 0.7296, 0.4197, 0.9869], ["O", 0.0103, 0.7508, 0.1097], ["O", 0.1283, 0.3663, 0.0423], ["O", 0.2975, 0.3306, 0.2015], ["B", 0.9095, 0.9908, 0.1224], ["O", 0.845, 0.3835, 0.5757], ["O", 0.7688, 0.8285, 0.7874], ["Ge", 0.1857, 0.5876, 0.3166], ["B", 0.3435, 0.8215, 0.8169], ["O", 0.1565, 0.9043, 0.142], ["O", 0.0677, 0.635, 0.8021], ["O", 0.6942, 0.6333, 0.5781], ["B", 0.5348, 0.3086, 0.8263], ["B", 0.0576, 0.0508, 0.0045], ["O", 0.5909, 0.9555, 0.783], ["B", 0.3609, 0.1086, 0.9085], ["Ge", 0.5931, 0.8984, 0.4738], ["O", 0.6221, 0.7911, 0.1814], ["O", 0.6543, 0.8751, 0.9821], ["O", 0.7203, 0.6226, 0.3602], ["O", 0.3702, 0.8515, 0.1016], ["Ge", 0.2102, 0.4201, 0.1404], ["O", 0.4279, 0.0975, 0.8216], ["Ge", 0.9852, 0.6941, 0.378], ["O", 0.5676, 0.7346, 0.8466], ["Ge", 0.576, 0.913, 0.239], ["B", 0.2652, 0.2637, 0.2806], ["O", 0.0247, 0.1514, 0.4556], ["O", 0.5158, 0.8706, 0.5854], ["O", 0.8323, 0.6676, 0.8704], ["O", 0.8851, 0.5721, 0.021], ["O", 0.5484, 0.3632, 0.9079], ["Ge", 0.4844, 0.9497, 0.6959], ["O", 0.2031, 0.6978, 0.2309], ["B", 0.8283, 0.7365, 0.7884], ["B", 0.8099, 0.4092, 0.4758], ["O", 0.92, 0.6294, 0.2713], ["B", 0.3278, 0.1263, 0.4009], ["O", 0.1594, 0.249, 0.2998], ["B", 0.3849, 0.7921, 0.0134], ["O", 0.2727, 0.0428, 0.1985], ["O", 0.0888, 0.0384, 0.2592], ["O", 0.5452, 0.2517, 0.5094], ["O", 0.2779, 0.7367, 0.797], ["Ge", 0.2268, 0.1797, 0.7649], ["O", 0.96, 0.5305, 0.6048], ["O", 0.0967, 0.73, 0.6292], ["Ge", 0.7556, 0.6997, 0.472], ["O", 0.8757, 0.4608, 0.4066], ["O", 0.6858, 0.9885, 0.2694], ["O", 0.9447, 0.3771, 0.0953], ["O", 0.921, 0.1778, 0.7622], ["Ge", 0.9994, 0.2863, 0.7949], ["O", 0.8943, 0.7092, 0.4816], ["O", 0.9885, 0.306, 0.9299], ["O", 0.8052, 0.1659, 0.3745], ["B", 0.558, 0.6415, 0.7923], ["O", 0.0359, 0.8115, 0.3256], ["O", 0.5189, 0.2486, 0.7476], ["B", 0.917, 0.1009, 0.6858], ["O", 0.4479, 0.6124, 0.2367], ["O", 0.4988, 0.4301, 0.3707], ["O", 0.3404, 0.2129, 0.692], ["O", 0.412, 0.6871, 0.0191], ["Ge", 0.8336, 0.4566, 0.0741], ["O", 0.5095, 0.6454, 0.6948], ["Ge", 0.8199, 0.5396, 0.3057], ["Ge", 0.6864, 0.7685, 0.0638], ["O", 0.4162, 0.0732, 0.4375], ["O", 0.1328, 0.0769, 0.0745], ["O", 0.4965, 0.0041, 0.1754], ["O", 0.6985, 0.6381, 0.0101]]}, "structure_after_r2scan": {"lattice_angstrom": [[12.417, 0.177, -0.238], [0.177, 13.03, 0.065], [-0.238, 0.065, 12.55]], "sites_fractional": [["Ge", 0.6058, 0.4855, 0.953], ["O", 0.5605, 0.4413, 0.5954], ["Ge", 0.6338, 0.8422, 0.8489], ["O", 0.177, 0.0737, 0.7211], ["O", 0.0937, 0.6102, 0.4191], ["O", 0.5272, 0.8638, 0.3682], ["B", 0.011, 0.3598, 0.0258], ["O", 0.096, 0.8819, 0.8067], ["O", 0.7136, 0.3854, 0.4421], ["O", 0.9619, 0.9924, 0.0313], ["Ge", 0.911, 0.1263, 0.4485], ["Ge", 0.5291, 0.1164, 0.5149], ["O", 0.6312, 0.0234, 0.5082], ["O", 0.4988, 0.6127, 0.4577], ["Ge", 0.1347, 0.7607, 0.7598], ["Ge", 0.4116, 0.5735, 0.1003], ["B", 0.9143, 0.7938, 0.106], ["O", 0.5895, 0.5476, 0.8298], ["O", 0.9064, 0.9981, 0.4011], ["O", 0.6992, 0.8148, 0.5163], ["Ge", 0.5693, 0.5742, 0.5756], ["Ge", 0.3865, 0.9797, 0.1174], ["O", 0.1328, 0.2878, 0.7763], ["B", 0.8125, 0.6452, 0.9813], ["O", 0.1298, 0.4892, 0.2333], ["O", 0.4638, 0.0878, 0.641], ["O", 0.2497, 0.1102, 0.413], ["O", 0.2806, 0.1591, 0.9089], ["O", 0.8629, 0.7225, 0.6997], ["O", 0.0543, 0.0744, 0.8969], ["O", 0.7632, 0.4837, 0.203], ["Ge", 0.4379, 0.5342, 0.3606], ["O", 0.4076, 0.0386, 0.9943], ["O", 0.3852, 0.8357, 0.9179], ["O", 0.883, 0.8829, 0.1551], ["Ge", 0.5835, 0.3661, 0.4825], ["O", 0.3506, 0.8904, 0.7386], ["O", 0.5104, 0.4922, 0.0483], ["O", 0.954, 0.4161, 0.7458], ["O", 0.3004, 0.5313, 0.3827], ["O", 0.2829, 0.5287, 0.0728], ["B", 0.1714, 0.0032, 0.1678], ["Ge", 0.8107, 0.0396, 0.2985], ["O", 0.8281, 0.7512, 0.0467], ["O", 0.8794, 0.1641, 0.5757], ["Ge", 0.1077, 0.791, 0.2125], ["Ge", 0.9841, 0.6547, 0.6817], ["Ge", 0.1327, 0.139, 0.3328], ["O", 0.9621, 0.0327, 0.6853], ["B", 0.4285, 0.1586, 0.7313], ["B", 0.92, 0.4509, 0.6474], ["Ge", 0.0696, 0.0103, 0.7779], ["O", 0.8588, 0.061, 0.1711], ["O", 0.357, 0.2178, 0.3033], ["O", 0.7258, 0.4224, 0.9922], ["O", 0.0119, 0.7488, 0.1123], ["O", 0.1181, 0.3821, 0.0333], ["O", 0.3016, 0.3481, 0.1826], ["B", 0.9049, 0.9806, 0.1197], ["O", 0.8486, 0.3974, 0.5844], ["O", 0.7645, 0.8278, 0.8087], ["Ge", 0.1834, 0.5823, 0.3184], ["B", 0.3365, 0.8224, 0.8207], ["O", 0.1669, 0.892, 0.1561], ["O", 0.0567, 0.6594, 0.8083], ["O", 0.7066, 0.6051, 0.5747], ["B", 0.5383, 0.2965, 0.8232], ["B", 0.0547, 0.0388, 0.0015], ["O", 0.582, 0.9482, 0.7806], ["B", 0.3662, 0.0913, 0.9096], ["Ge", 0.5871, 0.8952, 0.4916], ["O", 0.6326, 0.7845, 0.1913], ["O", 0.6315, 0.8629, 0.9869], ["O", 0.7155, 0.6388, 0.3611], ["O", 0.3871, 0.8444, 0.1051], ["Ge", 0.2029, 0.4354, 0.1307], ["O", 0.4188, 0.0788, 0.8123], ["Ge", 0.9844, 0.6933, 0.3832], ["O", 0.5615, 0.7304, 0.8356], ["Ge", 0.589, 0.9009, 0.2518], ["B", 0.2742, 0.2696, 0.2487], ["O", 0.0344, 0.1791, 0.4206], ["O", 0.4882, 0.8844, 0.5856], ["O", 0.8241, 0.66, 0.8717], ["O", 0.8811, 0.5703, 0.0272], ["O", 0.5527, 0.3633, 0.8916], ["Ge", 0.4638, 0.956, 0.7015], ["O", 0.2045, 0.6916, 0.239], ["B", 0.818, 0.7351, 0.7964], ["B", 0.8096, 0.4205, 0.4831], ["O", 0.9152, 0.6342, 0.275], ["B", 0.345, 0.1396, 0.3752], ["O", 0.1678, 0.2483, 0.2582], ["B", 0.3942, 0.7872, 0.0161], ["O", 0.2858, 0.0294, 0.1934], ["O", 0.1005, 0.0382, 0.2515], ["O", 0.5682, 0.2409, 0.5265], ["O", 0.2679, 0.7429, 0.8036], ["Ge", 0.2254, 0.1862, 0.779], ["O", 0.9559, 0.5436, 0.6132], ["O", 0.0825, 0.7373, 0.6276], ["Ge", 0.7539, 0.6959, 0.4837], ["O", 0.8692, 0.4774, 0.4162], ["O", 0.7047, 0.9578, 0.301], ["O", 0.9401, 0.3813, 0.1053], ["O", 0.9225, 0.1985, 0.7558], ["Ge", 0.9963, 0.3, 0.8044], ["O", 0.8947, 0.7125, 0.4861], ["O", 0.9688, 0.3119, 0.9377], ["O", 0.8006, 0.1629, 0.3585], ["B", 0.5577, 0.6398, 0.7836], ["O", 0.0351, 0.8057, 0.3303], ["O", 0.5239, 0.2236, 0.7591], ["B", 0.9228, 0.1319, 0.6722], ["O", 0.4536, 0.5871, 0.234], ["O", 0.4945, 0.4089, 0.3786], ["O", 0.337, 0.2203, 0.7062], ["O", 0.4204, 0.6846, 0.0225], ["Ge", 0.8278, 0.4623, 0.083], ["O", 0.5166, 0.6414, 0.6808], ["Ge", 0.8127, 0.5526, 0.3104], ["Ge", 0.6815, 0.7622, 0.0676], ["O", 0.438, 0.0899, 0.4144], ["O", 0.142, 0.0508, 0.0645], ["O", 0.5144, 0.9933, 0.1802], ["O", 0.6931, 0.6378, 0.0129]]}, "run_times": ["r²SCAN and HSE06 on the channel's crystal in our DFT code (4 atoms): 11 s on 16 vCPUs (Intel Xeon).", "melt, quench and vibrations of the glass with PET-MAD, 6 runs (126 atoms): 2,141 to 2,274 s each on 4 vCPUs (AMD EPYC).", "r²SCAN relaxation of the glass in our DFT code, 6 runs (126 atoms): 242 to 1,157 s each on 16 vCPUs (AMD EPYC, Intel Xeon).", "levels of the glass in our DFT code, once with HSE06 and twice with dielectric-dependent PBE0, 6 runs (126 atoms): 483 to 1,275 s each on 16 vCPUs (AMD EPYC, Intel Xeon).", "melt and quench of the insulator on the channel with PET-MAD, 10 runs (303 atoms): 736 to 1,977 s each on 16 vCPUs (AMD EPYC, Intel Xeon).", "r²SCAN relaxation of the stack in our DFT code, 10 runs (393 atoms): 445 to 1,421 s each on 16 vCPUs (AMD EPYC, Intel Xeon)."]}